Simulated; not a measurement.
{"formula": "Be(BH4)2", "space_group": "C2/c", "property": "effective masses", "method": {"name": "r²SCAN+rVV10 without spin–orbit coupling or phonons, as the bare bands' conductivity masses, averaged over each edge's carriers at 300 K", "program": "The DFT code and BoltzTraP2 26.3.1", "known_error": "We have no test on bands as narrow as its holes', whose masses depend strongly on the functional, and whose real carriers often hop as small polarons, while in our tests the electrons' masses of 12 semiconductors were 8% off HSE06's."}, "notes": ["A carrier's mass is the harmonic mean over directions.", "The distance to the next band is the least at one k-point, among the states within 0.1 eV of the edge.", "Coordinates of k are in the reciprocal axes of the conventional cell.", "The remaining notes are on the crystal's structure and ground state.", "The gap in r²SCAN+rVV10 is typically 20 to 30% too narrow, by our tests."], "structure": {"cell": {"a": 10.515, "b": 6.542, "c": 6.269, "beta": 126.82}, "sites": [["Be", "4e", 0, 0.0366, 0.25], ["B", "8f", 0.0895, 0.2052, 0.5749], ["H", "8f", 0.0526, 0.2076, 0.1082], ["H", "8f", 0.1182, 0.131, 0.7802], ["H", "8f", 0.1407, 0.3752, 0.6212], ["H", "8f", 0.1645, 0.0966, 0.5245]], "relaxed_in": "r²SCAN+rVV10", "starting_structure": "a calculated one from the Alexandria database"}, "values": {"electron_mass_mₑ": 1.1, "electron_masses_by_direction_mₑ": {"along c": 0.46, "along b": 2.6, "normal to the bc plane": 7.0}, "electron_density_of_states_mass_mₑ": 4.0, "effective_density_of_conduction_states_at_300_K_per_cm3": 2e+20, "conduction_bottom_at": "zone-boundary point k = (0.5, 0.5, −0.5)", "distance_to_the_next_conduction_band_eV": 0.0, "hole_mass_mₑ": 3.5, "hole_masses_by_direction_mₑ": {"at 15° from a": 2.1, "at 15° from the normal to the ab plane": 5.4, "along b": 5.6}, "hole_density_of_states_mass_mₑ": 6.4, "effective_density_of_valence_states_at_300_K_per_cm3": 4.1e+20, "valence_top_at": "near k = (0.13, 0, 0.15)", "distance_to_the_next_valence_band_eV": 0.01}, "ground_state": {"method": "r²SCAN+rVV10", "program": "dft", "energy_above_hull_meV_per_atom": 21, "magnetic_order": "none"}, "notes_on_the_results": {"notes": ["The remaining notes are on the crystal's structure and ground state.", "The crystal lies 21 meV per atom above another structure of this formula, in space group I4_1cd."]}, "run_times": {"this_property": ["r²SCAN+rVV10 single point with band energies, 5 runs (22 atoms, 60 k-points): from 5 s (bands at 88 k-points) to 14 s (bands at 262 k-points) on 16 vCPUs, summing to 45 s.", "r²SCAN+rVV10 single point with band energies (22 atoms, 60 k-points, bands at 1 k-point): 8 s on 4 vCPUs (Intel Xeon).", "BoltzTraP2, band interpolation and Boltzmann transport (22 atoms, 5 bands, 588 irreducible k-points): 8 s on 4 vCPUs (AMD EPYC).", "Together these used 13 vCPU-minutes."]}}